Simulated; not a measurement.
{"step": "CHCHCHCHCH* + O* → CHCHCCHCH* + OH*", "face": "Rh(100)", "about": "Part of a network of reactions for the thermal atomic layer deposition of Rh on itself. The slab was cut from the crystal at rev-vdW-DF2's lattice (a = 3.811 Å), and is 7.6 Å thick, with its lowest 60% of atoms held. In rev-vdW-DF2 its surface energy is 14% above that of the lowest face that was tried, (111). In rev-vdW-DF2's tests of this slab with Cl, CO and an adatom, a finer k-mesh than the energies' moved an energy of adsorption by up to 0.01 eV (0.6%), a wider cell (where the site was the same) by 0.007 eV (0.4%), and more held layers by 0.02 eV (1.1%), where the percentages are of those energies' mean size.", "method": "Plane-wave PAW DFT in our DFT code. rev-vdW-DF2 made the structures and vibrations, from starts that learned potentials proposed, and r²SCAN+rVV10, optB88-vdW and RPBE are single points on those structures. optB88-vdW is close kin to rev-vdW-DF2, so their agreement shows little, and RPBE has no dispersion, so it binds large fragments too weakly. A star marks what is adsorbed. Each fragment is alone in its cell on a clean face, where a film that grows is crowded and rough. Energies are electronic, with no zero-point energy unless they say so. The slab is Rh80, with its lowest 48 atoms held, in a cell of 1.16 nm² by 25 Å, with a dipole correction. Its k-mesh is 2×2 shifted for structures and 3×3 for energies, which are extrapolated from a Gaussian smearing of 0.2 eV. Each energy had a search for lower electronic states. rev-vdW-DF2's also tested for a magnet, and the other methods have spin only where it found one. Wavenumbers are with the slab held still, so by the reduced mass the stretch of a bond to one of its atoms is too low, by up to about half where that atom is much the lighter. Reactants and products are each at their lowest found, and apart, from runs that aren't among those timed here. Atoms count as bonded within 1.22 times the sum of their covalent radii plus 0.1 Å, and hollows of different stacking aren't told apart.", "search": "The learned potential PET-MAD began 18 scans and 40 guesses with the bonds half made, and refined the lowest, which it also tried at 24 other places. Another learned potential climbed from 32 copies of the lowest tops. DFT tried 3 of the lowest paths, and a lower one may exist. Moves between sites and conformers are taken to be faster than the step. One calculator jumped between all these structures, which is the likely cause of any warning on its trajectory's energy.", "known_errors": ["Against 15 barriers of small molecules on Ru, Rh, Ir and NiAl, derived from measurements (three are those of functionals that match molecular beams, one of them RPBE), the mean absolute error was 0.41 eV (46% of the mean size) in rev-vdW-DF2, 0.50 (55%) in r²SCAN+rVV10, 0.35 (39%) in optB88-vdW and 0.16 (18%) in RPBE. On average rev-vdW-DF2 put the 7 from the gas 0.56 eV (77%) too low, the 5 splittings on the surface 0.29 eV (31%) too low and the 3 recombinations 0.28 eV (22%) too high. In rev-vdW-DF2, 29 differences between them of over 0.2 eV (0.87 on average) were 58% off, and 86% had the right sign. So rev-vdW-DF2 missed our pass mark (0.2 eV and 25%, with differences under 50% off and 85% right in sign). RPBE met it. Trends between faces are barely tested. No measured case had a halogen, a precursor or a large ligand, or was on Mo or a silicide.", "A random 162 steps were searched again on PET-MAD alone, about three times as hard and from another seed. In rev-vdW-DF2 its top was over 0.1 eV lower (about 14% of a typical barrier) in 24, and that much higher in 11. Only 10 of the lower ones were converged saddles that lead to the products, and those were at most 0.5 eV lower.", "As a test of the program alone, VASP made r²SCAN+rVV10 single points on the same structures for 1099 steps of smaller fragments without spin. Its barriers differed from our DFT code's by a mean 0.004 eV (0.6% of their mean size), and by at most 0.03."], "outcome": "The top is a saddle that was converged on DFT's forces, with a negative curvature along its mode. DFT relaxations from its two sides gave the structures before and after it. Those could stop at 0.05 eV/Å, so either may be a shelf and no true minimum.", "top_above_the_reactants_eV": {"rev-vdW-DF2": 1.28, "r²SCAN+rVV10": 1.36, "optB88-vdW": 1.31, "RPBE": 1.31, "range": "0.08 eV, 6% of their mean size (0.08 eV without RPBE)"}, "reaction_energy_eV": {"rev-vdW-DF2": -0.44, "r²SCAN+rVV10": -0.44, "optB88-vdW": -0.49, "RPBE": -0.56, "range": "0.12 eV, 25% of their mean size (0.05 eV without RPBE)", "signs": "agree"}, "rates": {"about": "By transition-state theory, at kT/h over the highest in free energy of the top and the two sides, with no tunnelling, diffusion or count of equivalent paths. Where two fragments meet, a constant is per site, and is to be multiplied by both coverages. The adsorbate's atoms vibrate harmonically on a rigid slab, with imaginary modes and those under 50 cm⁻¹ raised to that, which understates the entropy of what is loosely bound.", "°C": [200, 300, 400], "forward": {"rev-vdW-DF2_zero_point_change_to_the_top_eV": -0.12, "rev-vdW-DF2_prefactor_over_the_top_at_300_°C_per_s": "1.3e+13", "log10_rate_constant_per_s": {"rev-vdW-DF2": [0.6, 2.8, 4.4], "r²SCAN+rVV10": [-0.2, 2.2, 3.9], "optB88-vdW": [0.3, 2.6, 4.3], "RPBE": [0.3, 2.6, 4.2], "range": [0.8, 0.6, 0.5], "range_without_RPBE": [0.8, 0.6, 0.5]}}, "backward": {"rev-vdW-DF2_zero_point_change_to_the_top_eV": -0.17, "rev-vdW-DF2_prefactor_over_the_top_at_300_°C_per_s": "1.1e+13", "log10_rate_constant_per_s": {"rev-vdW-DF2": [-3.6, -0.7, 1.4], "r²SCAN+rVV10": [-4.4, -1.3, 0.9], "optB88-vdW": [-4.3, -1.2, 0.9], "RPBE": [-5.1, -1.9, 0.4], "range": [1.5, 1.2, 1.0], "range_without_RPBE": [0.8, 0.6, 0.5]}}}, "in_rev-vdW-DF2": {"apart": {"CHCHCHCHCH*": "C to 2 Rh (×5); H to 1 Rh", "O*": "O to 4 Rh", "CHCHCCHCH*": "C to 2 Rh (×3); C to 1 Rh (×2)", "OH*": "O to 2 Rh"}, "along_the_path": {"before": {"eV_against_the_top_on_the_structures_mesh": -1.04, "parting_C5–H6_Å": 1.14, "forming_H6–O11_Å": 2.67, "bonded": "C to 2 Rh (×4); C to 1 Rh; H to 1 Rh; O to 3 Rh"}, "top": {"eV_against_the_top_on_the_structures_mesh": 0.0, "parting_C5–H6_Å": 1.49, "forming_H6–O11_Å": 1.4, "bonded": "C to 2 Rh (×4); H to 1 Rh; C to 1 Rh; O to 3 Rh"}, "after": {"eV_against_the_top_on_the_structures_mesh": -1.45, "parting_C5–H6_Å": 3.53, "forming_H6–O11_Å": 0.98, "bonded": "C to 2 Rh (×3); C to 1 Rh (×2); O to 3 Rh"}}, "at_the_top": {"bonds_to_the_slab_Å": {"C1–Rh(s)": [2.03, 2.04], "C3–Rh(s)": [2.5, 2.51], "C5–Rh(s)": [2.1, 2.12], "H6–Rh(s)": [1.79], "C7–Rh(s)": [2.44], "C9–Rh(s)": [2.03, 2.09], "O11–Rh(s)": [2.16, 2.17, 2.29]}, "own_bonds_Å": {"C1–C3": 1.43, "C3–C5": 1.45, "C5–C7": 1.44, "C7–C9": 1.43}, "bader_charge_e": -1.16, "bader_charges_e": {"C1": -0.2, "C3": -0.07, "C5": -0.28, "C7": -0.06, "C9": -0.22, "O11": -0.85}, "work_function_eV": {"clean": 5.37, "with_it": 4.77}, "d_band_centre_of_the_bonded_atoms_when_clean_eV": -1.69, "largest_move_of_a_slab_atom_Å": 0.19, "wavenumbers_cm-1": "1560i 100 141 196 240 261 353 365 367 396 470 494 503 533 602 704 723 822 855 907 954 1025 1134 1147 1167 1181 1329 1363 1411 2967 2983 2985 2999", "structure_Å": "C1 0.00 0.00 1.63; H2 -0.08 0.83 2.34; C3 -0.51 -1.28 2.01; H4 -1.23 -1.33 2.84; C5 0.09 -2.53 1.59; H6 1.53 -2.15 1.68; C7 -0.44 -3.80 2.02; H8 -1.17 -3.79 2.84; C9 0.09 -5.07 1.61; H10 0.02 -5.89 2.34; O11 2.62 -1.38 1.25; Rh(s) -1.33 0.09 0.08; Rh(s) 1.43 0.09 0.19; Rh(s) -1.39 -2.63 0.10; Rh(s) 1.46 -2.68 -0.02; Rh(s) -1.31 -5.35 0.09; Rh(s) 1.39 -5.34 0.09; Rh(s) 4.10 -2.62 0.03"}}, "run_times": ["a search for a fragment's poses with the learned potential PET-MAD (90 atoms): 571 s on 16 vCPUs (Intel Xeon).", "a search for a step's saddles with the learned potential PET-MAD (91 atoms): 2,124 s on 16 vCPUs (AMD EPYC).", "rev-vdW-DF2 search for a saddle and its ends in our DFT code, with the learned potential PET-MAD choosing the steps (91 atoms): 1,008 s on 16 vCPUs (AMD EPYC).", "rev-vdW-DF2 relaxation of a slab in our DFT code (80 atoms): 67 s on 16 vCPUs (Intel Xeon).", "rev-vdW-DF2 single point on a slab in our DFT code, with a search for lower electronic states, 3 runs (80 to 91 atoms): 36 to 948 s each on 16 vCPUs (AMD EPYC, Intel Xeon).", "r²SCAN+rVV10 single point on a slab in our DFT code, with a search for lower electronic states, 2 runs (80 to 91 atoms): 157 to 541 s each on 16 vCPUs (AMD EPYC).", "optB88-vdW single point on a slab in our DFT code, with a search for lower electronic states, 2 runs (80 to 91 atoms): 129 to 214 s each on 16 vCPUs (Intel Xeon).", "RPBE single point on a slab in our DFT code, with a search for lower electronic states, 2 runs (80 to 91 atoms): 81 to 153 s each on 16 vCPUs (Intel Xeon).", "searches for saddles and their ends with a learned potential, and not DFT (91 atoms): 21 s on one shared H100.", "rev-vdW-DF2 force constants of an adsorbate by finite differences in our DFT code, 2 runs (91 atoms): 764 to 958 s each on 16 vCPUs (AMD EPYC, Intel Xeon)."]}